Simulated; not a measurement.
{"formula": "Sr2LaPaN4", "space_group": "P2/m", "property": "a calculation that gave no result", "of": {"calculation": "band gap's change with temperature"}, "method": {"name": "the non-adiabatic theory of Allen, Heine and Cardona, with r²SCAN's electrons and harmonic phonons from displaced atoms in a supercell", "program": "VASP 6.6.1, and our DFT code for the ground state and the response to a field"}, "notes": ["The remaining notes are on the crystal's structure and ground state.", "Few compounds of Pa have been made, so a missing competing phase is likelier than usual.", "With spin–orbit coupling a gap in r²SCAN is usually too narrow, so it needn't be nearer the real one than the gap without."], "structure": {"cell": {"a": 6.389, "b": 3.69, "c": 6.394, "beta": 109.61}, "sites": [["Sr", "1a", 0, 0, 0], ["Sr", "1f", 0, 0.5, 0.5], ["La", "1e", 0.5, 0.5, 0], ["Pa", "1g", 0.5, 0, 0.5], ["N", "2m", 0.2955, 0, 0.7275], ["N", "2n", 0.2895, 0.5, 0.2798]], "relaxed_in": "r²SCAN", "starting_structure": "a calculated one from the Alexandria database"}, "ground_state": {"method": "r²SCAN", "program": "our DFT code", "energy_above_hull_meV_per_atom": 23, "magnetic_order": "none"}, "notes_on_the_results": {"notes": ["In VASP's runs for the vibrations, its electrons didn't reach self-consistency within our tolerance and number of steps.", "The remaining notes are on the crystal's structure and ground state.", "At its size, the gap in r²SCAN is typically 20 to 40% too narrow, by our tests, and can be under half the real one."]}, "run_times": {"this_calculation": ["Our DFT code, r²SCAN single point, 8 runs (8 atoms): from 15 s (144 k-points) to 23 s (250 k-points) on 4 vCPUs (Intel Xeon), summing to 2.8 min.", "Our DFT code, r²SCAN DFPT permittivity and Born charges with their ground state (8 atoms, 144 k-points, 576-point k-mesh for the field's response in a reduced basis, 960-point k-mesh for the sum of the electric susceptibility): 4.4 min on 16 vCPUs (Intel Xeon).", "The learned potential PET-MAD, relaxation, and quasi-harmonic phonons in supercells (8-atom unit cell): 2.0 min on 4 vCPUs (AMD EPYC).", "Our DFT code, r²SCAN single point with band energies, 7 runs (8 atoms): from 16 s (54 k-points, bands at 76 k-points) to 22 s (144 k-points, bands at 76 k-points) on 4 vCPUs (Intel Xeon), summing to 2.0 min.", "The learned potential PET-OMat, relaxation, and quasi-harmonic phonons in supercells (8-atom unit cell): 92 s on 4 vCPUs (AMD EPYC)."]}}